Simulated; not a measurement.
{"formula": "BaYPuO6", "space_group": "P-31c", "property": "relaxed structure and formation energy", "method": {"name": "r²SCAN+U (U = 1 eV on Pu)", "program": "dft", "known_error": "On 18 oxides and halides of Np and Pu in our tests, each left out of the fit of its elements' energies, it missed measured formation enthalpies by 0.04 eV per atom on average, but, partly against estimated enthalpies, it put some halides 0.05 to 0.27 too low."}, "notes": ["A learned potential took the relaxation's first steps, and DFT finished it. No distortion of lower symmetry was looked for, except any that an order of spins or orbitals brings, so the crystal may be unstable against one.", "The values with spin–orbit coupling rest on a further run, with no atom moved and the spins started along c. All the others leave it out.", "The hull is built from a list of measured and predicted phases of these elements, in the same method. Most of those were relaxed by a learned potential and then loosely by DFT, which in a few left the potential's cell as it was.", "The energies of the metals with a U, and of O₂, F₂ and Cl₂, each have a shift that is fitted to measured formation enthalpies.", "The density takes Pu's mass number as 244.", "The formation energy is relative to bcc Ba, hcp Y (ferromagnetic in r²SCAN, unlike the real metal; the moments lower that metal by about 40 meV per Y atom), Pu's fitted energy and O₂'s fitted energy.", "Our list of phases has no other structure of this formula, so none was compared.", "The moments on plutonium are the spins alone, without the orbital moment, which opposes the spin and is usually as large or larger. The real moments on plutonium, and their order, may be quite different, or they may vanish.", "Plutonium has no stable isotope, so this crystal is radioactive.", "The formation energy isn't corrected for spin–orbit coupling.", "In our tests on NpO₂ and PuO₂, the gap in r²SCAN+U was 0.9 to 1.4 eV too narrow (against the measured gaps in McCleskey et al., J. Appl. Phys. 113, 013515, 2013).", "With spin–orbit coupling a gap in r²SCAN+U is usually too narrow, so it needn't be nearer the real one than the gap without.", "r²SCAN+U can choose the wrong magnetic order, or give one to a crystal that really has none."], "caution": "Some of these results are doubtful; see the notes after them.", "values": {"formation_energy_eV_per_atom": -3.018, "energy_above_hull_meV_per_atom": 89, "band_gap_eV": 2.22, "gap_is_direct": false, "least_direct_gap_eV": 2.25, "density_g_per_cm3": 5.93, "volume_Å3_per_atom": 17.61, "magnetic_order": "ferromagnetic", "kind_of_order_is_decided_in_this_method": false, "net_moment_μB_per_formula_unit": 1.0, "band_gap_with_spin_orbit_eV": 1.81, "dimensions_of_bonding": 3, "is_polar": false, "nearest_neighbours_Å": {"Pu–O": 2.0, "Y–O": 2.26, "Ba–O": 2.72}, "neighbours": {"Ba": "6 O at 2.72 Å [BaO₆ octahedron]", "Y": "6 O at 2.26 Å [YO₆ octahedron, angles 71 to 98°]", "Pu": "6 O at 2.00 Å [PuO₆ octahedron, angles 82 to 93°]", "O": "1 Pu at 2.00 Å, 1 Y at 2.26 Å and 1 Ba at 2.72 Å"}, "shortest_distances_of_other_pairs_Å": {"Y–Pu": 3.35}, "lowest_mixture_of_other_formulas": [{"formula": "BaPuO4", "space_group": "Pbcm", "share_of_atoms": 0.667, "formation_energy_eV_per_atom": -2.996, "structure_is_by_analogy": true}, {"formula": "Y2O2(O2)", "space_group": "C2/m", "share_of_atoms": 0.333, "formation_energy_eV_per_atom": -3.329, "structure_is_by_analogy": true}], "energy_above_that_mixture_meV_per_atom": 89}, "structure": {"cell": {"a": 5.799, "c": 10.887}, "sites": [["Ba", "2b", 0, 0, 0], ["Y", "2c", "1/3", "2/3", 0.25], ["Pu", "2d", "2/3", "1/3", 0.25], ["O", "12i", 0.033, 0.3907, 0.6492]], "relaxed_in": "r²SCAN+U (U = 1 eV on Pu)", "before_relaxation": {"source": "a calculated one from the Alexandria database", "space_group": "P-31c", "cell": {"a": 5.843, "c": 11.074}, "sites": [["Ba", "2b", 0, 0, 0], ["Y", "2c", "1/3", "2/3", 0.25], ["Pu", "2d", "2/3", "1/3", 0.25], ["O", "12i", 0.0329, 0.3908, 0.6498]]}}, "notes_on_the_results": {"notes": ["The lowest orders that were compared lie within 1 meV per magnetic atom of each other, so in this method the crystal would order only below about 10 K, if at all, unless other pairs of spins couple more strongly.", "Through its 6 O, Ba shares corners with 6 Y and 6 Pu. Through its 6 O, Y shares edges with 3 Pu, and corners with 6 Ba. Through its 6 O, Pu shares edges with 3 Y, and corners with 6 Ba.", "The magnetic order is undecided, since the lowest states are too close to rank with confidence.", "The gap depends on the order: in r²SCAN+U and on the same k-points, another state, with opposed spins and no net moment, has a gap that is 0.06 eV wider.", "Occupations of the f shells' natural orbitals, out of 1 for each spin, with U = 1 eV on Pu: Pu, majority 0.99, 0.52, 0.51 × 2, 0.22 × 3 and minority 0.37, 0.35 × 2, 0.20, 0.19 × 2, 0.01. These 5f orbitals are found without spin–orbit coupling, which would mix them, so the real states are combinations of them.", "The electrons with a U may settle in several states, and this is the lowest that a search found in this cell.", "The band gap is indirect, from Γ to M. Both edges of the gap belong to the majority spin. The least direct gap within one spin lies at Γ."]}, "run_times": {"relaxation_and_ground_state": ["The learned potential PET-OMat, first guess at the structure, which DFT may not use (18 atoms): 11 s on 4 vCPUs (AMD EPYC).", "r²SCAN+U single point, 6 runs (18 atoms, 32 k-points): from 22 s (light settings) to 54 s (spin-polarised) on 4 vCPUs (Intel Xeon), summing to 3.8 min.", "r²SCAN+U single point, 7 runs (spin-polarised): from 19 s (36 atoms, 16 k-points, light settings) to 72 s (18 atoms, 150 k-points) on 16 vCPUs (Intel Xeon), summing to 5.0 min.", "r²SCAN+U search for the lowest filling of the orbitals, 2 runs (18 atoms, 12 k-points, spin-polarised, light settings): 23 s to 2.6 min each on 4 vCPUs (Intel Xeon).", "r²SCAN+U relaxation (18 atoms, 32 k-points, spin-polarised, 5 steps): 55 s on 16 vCPUs (Intel Xeon).", "r²SCAN+U single point with band energies, 3 runs (18 atoms, 150 k-points, spin-polarised): from 40 s (bands at 12 k-points) to 61 s (bands at 40 k-points) on 16 vCPUs (Intel Xeon), summing to 2.7 min.", "r²SCAN+U single point with band energies (18 atoms, 32 k-points, bands at 13 k-points, spin-polarised): 58 s on 4 vCPUs (Intel Xeon).", "r²SCAN+U+SOC single point with band energies, 2 runs (18 atoms, 32 k-points): 2.0 min (bands at 13 k-points) and 11 min (with a search for the band edges over many further k-points) on 16 vCPUs (Intel Xeon).", "Together these used 6.4 vCPU-hours."]}}